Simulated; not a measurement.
{"formula": "CaLa2Zn4Si4", "space_group": "Immm", "property": "band gap", "method": {"name": "HSE06, without phonons or spin–orbit coupling", "program": "dft", "known_error": "In our tests HSE06 closed several narrow gaps, of up to 0.3 eV, and an optical one of 0.75 eV. A zero can also be false where the real crystal has a lower symmetry."}, "structure": {"cell": {"a": 4.216, "b": 4.306, "c": 24.495}, "sites": [["Ca", "2a", 0, 0, 0], ["La", "4j", 0.5, 0, 0.1459], ["Zn", "4i", 0, 0, 0.2502], ["Zn", "4j", 0.5, 0, 0.4067], ["Si", "4i", 0, 0, 0.452], ["Si", "4j", 0.5, 0, 0.3076]], "relaxed_in": "r²SCAN", "starting_structure": "a calculated one from the Open Quantum Materials Database"}, "values": {"band_gap_eV": 0.0}, "ground_state": {"method": "r²SCAN", "program": "dft", "energy_above_hull_meV_per_atom": 19, "band_gap_eV": 0.0, "magnetic_order": "none"}, "run_times": {"this_property": ["HSE06 single point with band energies (11 atoms, 147 k-points, bands at 13 k-points): 45 s on 16 vCPUs (AMD EPYC)."]}}